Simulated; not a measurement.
{"formula": "Ba3NiRuSbO9", "space_group": "P-3m1", "property": "band gap and magnetic moments under pressure", "method": {"name": "r²SCAN+U (U = 2.4 eV on Ni), from cells of slightly less and more volume with the shape and atoms relaxed, at 0 K", "program": "dft", "known_error": "In our tests of r²SCAN on nine mostly stiff crystals without moments, the gap's dE/d ln V was on average 1.0 eV from the measured one and its dE/dP 7 meV per GPa, though a soft crystal's error per GPa can be many times that, and those tests say nothing of a magnet's slopes."}, "notes": ["The slopes leave out spin–orbit coupling, which can change them.", "The remaining notes are on the crystal's structure and ground state.", "The magnetic orders were compared without spin–orbit coupling, which is strong on Ru, and can change which is lowest.", "r²SCAN+U can choose the wrong magnetic order, or give one to a crystal that really has none."], "caution": "Some of these results are doubtful; see the notes after them.", "values": {"gap_slope_with_pressure_meV_per_GPa": -7.4, "gap_slope_with_log_volume_eV": 0.89, "least_direct_gap_slope_with_log_volume_eV": 1.21, "log_moment_slope_with_log_volume": 0.09, "hydrostatic_bulk_modulus_GPa": 120}, "structure": {"cell": {"a": 5.808, "c": 14.293}, "sites": [["Ba", "2c", 0, 0, 0.2498], ["Ba", "2d", "1/3", "2/3", 0.0865], ["Ba", "2d", "1/3", "2/3", 0.4081], ["Ni", "1a", 0, 0, 0], ["Ni", "1b", 0, 0, 0.5], ["Ru", "2d", "1/3", "2/3", 0.6485], ["Sb", "2d", "1/3", "2/3", 0.8445], ["O", "6i", 0.1711, 0.8289, 0.5812], ["O", "6i", 0.1686, 0.8314, 0.9146], ["O", "6i", 0.4827, 0.5173, 0.7464]], "relaxed_in": "r²SCAN+U (U = 2.4 eV on Ni)", "starting_structure": "a calculated one from the Materials Project"}, "ground_state": {"method": "r²SCAN+U", "program": "dft", "energy_above_hull_meV_per_atom": 0, "band_gap_eV": 1.3, "band_gap_with_spin_orbit_eV": 1.29, "magnetic_order": "antiferromagnetic"}, "notes_on_the_results": {"notes": ["With 2% less and more volume (steps of 0.02 in ln V), and the shape and atoms relaxed, in the same magnetic order, the pressure changes by +2.53 and −2.29 GPa, which is a bulk modulus of 120 GPa. Each 1% of volume changes a by 0.34% and c by 0.31%.", "The r²SCAN+U gap changes by −18 meV when squeezed and by +18 meV when stretched, so dE/d ln V is 0.89 eV and dE/dP is −7.4 meV per GPa.", "The least direct gap changes by −25 meV when squeezed and by +24 meV when stretched, so its dE/d ln V is 1.21 eV and its dE/dP is −10.0 meV per GPa.", "The integral of the spin density's size, which is 0.33 μB per atom, changes by −0.18% when squeezed and by +0.17% when stretched, so d ln m/d ln V is 0.09.", "A slope of under 1 eV in the volume is within the method's error, so even its sign is unsure.", "The remaining notes are on the crystal's structure and ground state.", "In its magnetic order, a distortion shifts atoms by up to 0.09 Å, which is averaged out in the structure that is given.", "The crystal has moments on Ru, which has no U, and in our tests on such compounds the gap in r²SCAN+U was typically a third of HSE06's."]}, "run_times": {"this_property": ["r²SCAN+U relaxation in a fixed cell, 7 runs (60 atoms, 48 k-points, spin-polarised): from 52 s (1 step) to 2.9 min (6 steps) on 16 vCPUs (AMD EPYC), summing to 14 min.", "r²SCAN+U single point with band energies, 3 runs (60 atoms, 48 k-points, bands at 39 k-points, spin-polarised): 89 s to 2.0 min each on 16 vCPUs (AMD EPYC), summing to 5.3 min.", "Together these used 5.3 vCPU-hours."]}}